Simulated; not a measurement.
{"formula": "Nb3P", "space_group": "P4_2/n", "property": "Bader charges", "method": {"name": "r²SCAN, with Bader's analysis of the density", "program": "our DFT code", "known_error": "In our tests on over 100 crystals, our DFT code's and VASP's mean charges of an element differed by 0.01 e in the median, and by about 0.3 e at most, in perchlorates, where our DFT code's match a calculation with all the electrons."}, "notes": ["Sites are numbered by element in the order of the structure's list, and are given only where an element's atoms differ by 0.05 e or more.", "A Bader charge is not an oxidation state: in a salt it's usually smaller, and in an alloy it also counts how the atoms share the space.", "Our own script averages the atoms' charges, and gives any maximum of the density on a bond between two like atoms of a non-metal or metalloid to those atoms.", "Electrons between the atoms, as in an electride, count as an atom's unless the density has a maximum there."], "structure": {"origin_choice": 2, "cell": {"a": 10.14, "c": 5.115}, "sites": [["Nb", "8g", 0.0364, 0.5587, 0.2383], ["Nb", "8g", 0.1048, 0.2371, 0.0169], ["Nb", "8g", 0.1534, 0.664, 0.7239], ["P", "8g", 0.0431, 0.2255, 0.5211]], "relaxed_in": "r²SCAN", "starting_structure": "a calculated one from the Materials Project"}, "values": {"mean_charges_e": {"Nb": 0.57, "P": -1.71}, "charges_of_unlike_sites_e": {"Nb1": 0.47, "Nb2": 0.76, "Nb3": 0.48}, "mean_basin_volumes_Å3": {"Nb": 15.9, "P": 18.0}}, "ground_state": {"method": "r²SCAN", "program": "our DFT code", "energy_above_hull_meV_per_atom": 0, "magnetic_order": "none"}, "run_times": {"this_property": ["Our DFT code, r²SCAN single point with Bader charges (32 atoms, 180 k-points): 49 s on 16 vCPUs (AMD EPYC)."]}}